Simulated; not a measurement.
{"formula": "AgAuSn2", "space_group": "P2_1/m", "property": "electric field gradients and quadrupole couplings", "method": {"name": "r²SCAN", "program": "dft", "known_error": "These runs use's own PAW data, which differ from the ground state's."}, "notes": ["The gradients are for atoms at rest. Vzz is the tensor's principal value of largest size. A coupling is the size of eQVzz/h, for the isotope's tabulated quadrupole moment Q (Stone, IAEA, INDC(NDS)-0833, 2021). A site's number counts its element's sites in the structure's order.", "Spin–orbit coupling is left out, which can move the gradients at and beside Au and Sn. In our tests it moved some heavy elements' by next to nothing, and Bi's in Bi₂Se₃ by over half.", "The remaining notes are on the crystal's structure and ground state.", "r²SCAN puts grey tin, the reference for Sn, about 0.1 eV per atom too far below white tin, the metal (against the real difference in Mehl et al., arXiv:2010.07168). So a metal's formation energy can be about 0.1 eV too high for each Sn atom, as our fit to measured intermetallics also finds, with a wide scatter. That changes its energy above the hull only where elemental Sn is a competing phase."], "caution": "Some of these results are doubtful; see the notes after them.", "structure": {"cell": {"a": 5.528, "b": 4.325, "c": 8.098, "beta": 113.01}, "sites": [["Ag", "2e", 0.2187, 0.25, 0.3033], ["Au", "2e", 0.1525, 0.25, 0.8057], ["Sn", "2e", 0.709, 0.25, 0.9358], ["Sn", "2e", 0.7652, 0.25, 0.4181]], "relaxed_in": "r²SCAN", "starting_structure": "a calculated one from the Alexandria database"}, "values": {"sites": {"Ag": {"Vzz_1e21_V_per_m2": 5.62, "asymmetry": 0.24}, "Au": {"Vzz_1e21_V_per_m2": 5.52, "asymmetry": 0.53, "Vzz_axis": "at 66° to its shortest bond (to Sn)", "isotope": "197Au", "quadrupole_coupling_size_MHz": 73.1, "highest_NQR_line_MHz": 38.2}, "Sn1": {"Vzz_1e21_V_per_m2": 2.98, "asymmetry": 0.2}, "Sn2": {"Vzz_1e21_V_per_m2": -8.0, "asymmetry": 0.18}}}, "ground_state": {"method": "r²SCAN", "program": "dft", "energy_above_hull_meV_per_atom": 90, "magnetic_order": "none"}, "notes_on_the_results": {"notes": ["By Löwdin's projections in the DFT code, Au's d orbitals hold 9.63 electrons, and dxy + dx²−y² − (dxz + dyz)/2 − dz² is −0.01, with z along the axis of Vzz. These counts move charge from anions to cations, so they compare only between sites with like neighbours, and to about 0.03 electron. A positive imbalance makes Vzz more positive, but uneven p orbitals, which aren't counted, often outweigh it.", "The gradient at Au is less sure than the known error says. Those of linear gold(I) were 11 to 38% too small, and those of square-planar gold(III) up to 1.9 mm/s off, most of all where the measured one is near zero.", "At Ag, Sn1 and Sn2, a coarser mesh of k-points may change the gradient by up to a quarter, or by 0.04 × 10²¹ V/m² where it is small."]}, "run_times": {"this_property": ["r²SCAN single point with electric field gradients (8 atoms, 2,244 k-points): 55 s on 16 vCPUs (Intel Xeon).", "r²SCAN single point with electric field gradients on a coarser k-mesh as a check (8 atoms, 1,056 k-points): 3.3 min on 4 vCPUs (Intel Xeon).", "r²SCAN single point (8 atoms, 490 k-points): 13 s on 16 vCPUs (AMD EPYC).", "Together these used 31 vCPU-minutes."]}}